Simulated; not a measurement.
{"step": "CHCCH* → CHC* + CH*", "face": "PtSi(011)", "about": "Part of a network of reactions for the thermal atomic layer deposition of PtSi on itself. The slab was cut from the crystal at rev-vdW-DF2's lattice (a = 5.657, b = 3.626, c = 5.967 Å), and is 8.2 Å thick, with its lowest 50% of atoms held and Si outermost. In rev-vdW-DF2 it had the lowest surface energy of 37 endings of 9 low-index faces that aren't polar, each in its smallest cell, at chemical potentials midway between those of the film's equilibria with its two neighbouring solids. In rev-vdW-DF2's tests of this slab with Cl, CO and an adatom, a finer k-mesh than the energies' moved an energy of adsorption by up to 0.02 eV (1.4%), and more held layers by 0.11 eV (9.7%), where the percentages are of those energies' mean size.", "method": "Plane-wave PAW DFT in our DFT code. rev-vdW-DF2 made the structures and vibrations, from starts that learned potentials proposed, and r²SCAN+rVV10, optB88-vdW and RPBE are single points on those structures. optB88-vdW is close kin to rev-vdW-DF2, so their agreement shows little, and RPBE has no dispersion, so it binds large fragments too weakly. A star marks what is adsorbed. Each fragment is alone in its cell on a clean face, where a film that grows is crowded and rough. Energies are electronic, with no zero-point energy unless they say so. The slab is Pt48Si48, with its lowest 48 atoms held, in a cell of 1.58 nm² by 25 Å, with a dipole correction. Its k-mesh is 2×2 shifted for structures and 2×2 shifted for energies, which are extrapolated from a Gaussian smearing of 0.2 eV. Each energy had a search for lower electronic states. rev-vdW-DF2's also tested for a magnet, and the other methods have spin only where it found one. Wavenumbers are with the slab held still, so by the reduced mass the stretch of a bond to one of its atoms is too low, by up to about half where that atom is much the lighter. Reactants and products are each at their lowest found, and apart, from runs that aren't among those timed here. Atoms count as bonded within 1.22 times the sum of their covalent radii plus 0.1 Å, and hollows of different stacking aren't told apart.", "search": "The learned potential PET-MAD began 18 scans and 40 guesses with the bonds half made, and refined the lowest, which it also tried at 24 other places. Another learned potential climbed from 32 copies of the lowest tops. DFT tried 4 of the lowest paths, and a lower one may exist. Moves between sites and conformers are taken to be faster than the step. One calculator jumped between all these structures, which is the likely cause of any warning on its trajectory's energy.", "known_errors": ["Against 15 barriers of small molecules on Ru, Rh, Ir and NiAl, derived from measurements (three are those of functionals that match molecular beams, one of them RPBE), the mean absolute error was 0.41 eV (46% of the mean size) in rev-vdW-DF2, 0.50 (55%) in r²SCAN+rVV10, 0.35 (39%) in optB88-vdW and 0.16 (18%) in RPBE. On average rev-vdW-DF2 put the 7 from the gas 0.56 eV (77%) too low, the 5 splittings on the surface 0.29 eV (31%) too low and the 3 recombinations 0.28 eV (22%) too high. In rev-vdW-DF2, 29 differences between them of over 0.2 eV (0.87 on average) were 58% off, and 86% had the right sign. So rev-vdW-DF2 missed our pass mark (0.2 eV and 25%, with differences under 50% off and 85% right in sign). RPBE met it. Trends between faces are barely tested. No measured case had a halogen, a precursor or a large ligand, or was on Mo or a silicide.", "A random 162 steps were searched again on PET-MAD alone, about three times as hard and from another seed. In rev-vdW-DF2 its top was over 0.1 eV lower (about 14% of a typical barrier) in 24, and that much higher in 11. Only 10 of the lower ones were converged saddles that lead to the products, and those were at most 0.5 eV lower.", "As a test of the program alone, VASP made r²SCAN+rVV10 single points on the same structures for 1099 steps of smaller fragments without spin. Its barriers differed from our DFT code's by a mean 0.004 eV (0.6% of their mean size), and by at most 0.03."], "outcome": "The top is a saddle that was converged on DFT's forces, with a negative curvature along its mode. DFT relaxations from its two sides gave the structures before and after it. Those could stop at 0.05 eV/Å, so either may be a shelf and no true minimum.", "top_above_the_reactants_eV": {"rev-vdW-DF2": 3.02, "r²SCAN+rVV10": 3.09, "optB88-vdW": 3.0, "RPBE": 2.97, "range": "0.12 eV, 4% of their mean size (0.09 eV without RPBE)"}, "reaction_energy_eV": {"rev-vdW-DF2": 1.72, "r²SCAN+rVV10": 1.74, "optB88-vdW": 1.64, "RPBE": 1.64, "range": "0.10 eV, 6% of their mean size (0.10 eV without RPBE)", "signs": "agree"}, "rates": {"about": "By transition-state theory, at kT/h over the highest in free energy of the top and the two sides, with no tunnelling, diffusion or count of equivalent paths. Where two fragments meet, a constant is per site, and is to be multiplied by both coverages. The adsorbate's atoms vibrate harmonically on a rigid slab, with imaginary modes and those under 50 cm⁻¹ raised to that, which understates the entropy of what is loosely bound.", "°C": [200, 300, 400], "forward": {"rev-vdW-DF2_zero_point_change_to_the_top_eV": -0.12, "rev-vdW-DF2_prefactor_over_the_top_at_300_°C_per_s": "3.6e+13", "log10_rate_constant_per_s": {"rev-vdW-DF2": [-17.5, -11.9, -8.1], "r²SCAN+rVV10": [-18.2, -12.6, -8.6], "optB88-vdW": [-17.3, -11.8, -7.9], "RPBE": [-17.0, -11.6, -7.7], "range": [1.2, 1.0, 0.9], "range_without_RPBE": [0.9, 0.8, 0.7]}}, "backward": {"rev-vdW-DF2_zero_point_change_to_the_top_eV": -0.05, "rev-vdW-DF2_prefactor_over_the_top_at_300_°C_per_s": "5.3e+12", "log10_rate_constant_per_s": {"rev-vdW-DF2": [-0.6, 1.8, 3.4], "r²SCAN+rVV10": [-1.1, 1.4, 3.1], "optB88-vdW": [-1.3, 1.2, 3.0], "RPBE": [-0.9, 1.5, 3.2], "range": [0.7, 0.6, 0.4], "range_without_RPBE": [0.7, 0.6, 0.4]}}}, "in_rev-vdW-DF2": {"apart": {"CHCCH*": "C to 1 Si (×2)", "CH*": "C to 1 Pt and 2 Si", "CHC*": "C to 1 Si"}, "along_the_path": {"before": {"eV_against_the_top_on_the_structures_mesh": -3.02, "parting_C3–C4_Å": 1.32, "bonded": "C to 1 Si (×2)"}, "top": {"eV_against_the_top_on_the_structures_mesh": 0.0, "parting_C3–C4_Å": 2.21, "bonded": "C to 1 Si; C to 1 Pt and 1 Si"}, "after": {"eV_against_the_top_on_the_structures_mesh": -0.38, "parting_C3–C4_Å": 3.56, "bonded": "C to 1 Si; C to 1 Pt and 1 Si"}}, "at_the_top": {"bonds_to_the_slab_Å": {"C3–Si(s)": [1.84], "C4–Si(s)": [1.81], "C4–Pt(s)": [2.17]}, "own_bonds_Å": {"C1–H2": 1.07, "C1–C3": 1.24, "C4–H5": 1.09}, "bader_charge_e": -1.55, "bader_charges_e": {"C1": -0.25, "H2": 0.16, "C3": -0.62, "C4": -0.93, "H5": 0.09}, "work_function_eV": {"clean": 5.07, "with_it": 4.73}, "d_band_centre_of_the_bonded_atoms_when_clean_eV": -3.52, "moment_of_the_cell_μB": 0.77, "largest_move_of_a_slab_atom_Å": 0.15, "wavenumbers_cm-1": "332i 65 116 244 314 365 442 516 626 646 694 776 1913 3078 3355", "structure_Å": "C1 0.00 0.00 2.92; H2 0.22 0.02 3.97; C3 -0.25 0.09 1.71; C4 -0.69 2.13 0.97; H5 -1.34 2.49 1.78; Si(s) -0.54 -0.33 -0.06; Pt(s) -1.48 1.69 -1.01; Si(s) 0.68 2.81 0.01"}}, "notes": ["The top's structure and vibrations were found without spin. Its single point has spin, which lowers it by 0.02 eV in rev-vdW-DF2."], "notes_on_the_results": {"doubts": ["CH* moves an atom of the slab by 0.8 Å, so it doesn't simply lie on the face as that was cut."]}, "run_times": ["a search for a fragment's poses with the learned potential PET-MAD (101 atoms): 436 s on 16 vCPUs (AMD EPYC).", "a search for a step's saddles with the learned potential PET-MAD (101 atoms): 775 s on 16 vCPUs (AMD EPYC).", "rev-vdW-DF2 search for a saddle and its ends in our DFT code, with the learned potential PET-MAD choosing the steps, 2 runs (101 atoms): 1,079 to 2,034 s each on 16 vCPUs (AMD EPYC, Intel Xeon).", "rev-vdW-DF2 relaxation of a slab in our DFT code (96 atoms): 43 s on 16 vCPUs (AMD EPYC).", "rev-vdW-DF2 single point on a slab in our DFT code, with a search for lower electronic states, 3 runs (96 to 101 atoms): 25 to 1,369 s each on 16 vCPUs (AMD EPYC, Intel Xeon).", "r²SCAN+rVV10 single point on a slab in our DFT code, with a search for lower electronic states, 2 runs (96 to 101 atoms): 137 to 379 s each on 16 vCPUs (AMD EPYC).", "optB88-vdW single point on a slab in our DFT code, with a search for lower electronic states, 2 runs (96 to 101 atoms): 42 to 245 s each on 16 vCPUs (AMD EPYC).", "RPBE single point on a slab in our DFT code, with a search for lower electronic states, 2 runs (96 to 101 atoms): 25 to 259 s each on 16 vCPUs (AMD EPYC).", "searches for saddles and their ends with a learned potential, and not DFT (101 atoms): 26 s on one shared H100.", "rev-vdW-DF2 force constants of an adsorbate by finite differences in our DFT code (101 atoms): 896 s on 16 vCPUs (Intel Xeon)."]}